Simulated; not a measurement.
{"formula": "AgMnCrCl6", "space_group": "P-31c", "property": "orbital make-up of the electronic states", "method": {"name": "r²SCAN+U (U = 1.7 eV on Mn and 1 eV on Cr), with Löwdin's projections of the states", "program": "our DFT code", "known_error": "In our tests on eleven compounds of Cr to Ni, VASP's U, which acts on other orbitals than our DFT code's, gave the d states 1 to 9 points more of the valence edge, in one made the lowest empty state another band's, and moved the d states' centre up by up to 0.4 eV and the anion's p down by up to 0.6 in the five where those were compared, while another choice of orbitals often changes a share by 10 to 60% of itself."}, "notes": ["Our DFT code projects the states on free atoms' orbitals, made orthogonal by Löwdin's method, and our own script averages over energy, so counts and shares are approximate.", "A shell's centre is the mean energy of the middle 80% of its filled states, over all its element's atoms, and its marks are the means around their 10% and 90% points. Its count includes its share of the bonds, so a formally empty shell has one too.", "Energies are from the valence-band top, and states are counted down to −12 eV, or −17 for Cr 3d and Cl 3p. A shell may have gaps between its marks, so its centre is a mean and needn't be a level. Weight in a distant band can pull a mark far out, and the centre too.", "The U lowers the filled states of the shell that it acts on and raises the empty ones, so these figures depend on its size.", "The shares of the highest filled and the lowest empty state are means over any states that are degenerate with them. Those within 0.3 eV can differ, since a flatter band nearby can outweigh that state.", "The rest of the states lies in shells that aren't named, such as most elements' outer s, or in no orbital, as between the atoms. Most metals' empty p shells aren't projected on, so their neighbours' counts and shares take in part of that weight.", "The remaining notes are on the crystal's structure and ground state.", "In our tests on five chlorides and bromides, the gap in r²SCAN with a U was up to 1.5 eV too narrow.", "r²SCAN+U can choose the wrong magnetic order, or give one to a crystal that really has none."], "caution": "The crystal's structure or ground state is in some doubt; see the notes after the results.", "values": {"filled_shells": {"Ag 4d": {"electrons_per_atom": 9.9, "centre_eV": -1.82, "lower_mark_eV": -3.4, "upper_mark_eV": -0.7}, "Mn 3d": {"electrons_per_atom": 5.2, "centre_eV": -3.08, "lower_mark_eV": -4.6, "upper_mark_eV": -0.9}, "Cr 3d": {"electrons_per_atom": 4.4, "centre_eV": -2.91, "lower_mark_eV": -5.6, "upper_mark_eV": -1.2}, "Cl 3p": {"electrons_per_atom": 5.5, "centre_eV": -2.91, "lower_mark_eV": -4.6, "upper_mark_eV": -1.1}}, "shares_within_0.3_eV_of_the_valence_band_top_percent": {"Cl 3p": 55, "Ag 4d": 25, "Mn 3d": 16, "Cr 3d": 3, "the rest": 1}, "shares_within_0.3_eV_of_the_conduction_band_bottom_percent": {"Cr 3d": 60, "Cl 3p": 32, "Ag 4d": 1, "the rest": 7}, "shares_of_the_highest_filled_state_percent": {"Cl 3p": 56, "Ag 4d": 25, "Mn 3d": 15, "Cr 3d": 3, "the rest": 1}, "shares_of_the_lowest_empty_state_percent": {"Cr 3d": 62, "Cl 3p": 28, "the rest": 10}, "other_spins_edge_below_the_valence_band_top_eV": 0.4, "other_spins_edge_above_the_conduction_band_bottom_eV": 1.22, "top_and_bottom_have_opposite_spins": false}, "structure": {"cell": {"a": 6.308, "c": 11.823}, "sites": [["Ag", "2b", 0, 0, 0], ["Mn", "2c", "1/3", "2/3", 0.25], ["Cr", "2d", "2/3", "1/3", 0.25], ["Cl", "12i", 0.0202, 0.3669, 0.6343]], "relaxed_in": "r²SCAN+U (U = 1.7 eV on Mn and 1 eV on Cr)", "starting_structure": "a calculated one from the Alexandria database"}, "ground_state": {"method": "r²SCAN+U", "program": "our DFT code", "energy_above_hull_meV_per_atom": 9, "magnetic_order": "ferromagnetic", "kind_of_order_is_decided_in_this_method": false}, "notes_on_the_results": {"notes": ["The remaining notes are on the crystal's structure and ground state.", "The magnetic order is undecided, since the lowest states are too close to rank with confidence.", "The gap depends on the order: in r²SCAN+U and on the same k-points, another state, with opposed spins and no net moment, has a gap that is 0.16 eV wider."]}, "run_times": {"this_property": ["Our DFT code, r²SCAN+U single point with density of states (18 atoms, 75 k-points, 500-point k-mesh for the density of states, spin-polarised): 23 s on 16 vCPUs (AMD EPYC)."]}}